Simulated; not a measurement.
{"formula": "Rb2AgHCl6", "space_group": "P2_1/c", "property": "effective masses", "method": {"name": "r²SCAN+rVV10 without spin–orbit coupling or phonons, as the bare bands' conductivity masses, averaged over each edge's carriers at 300 K", "program": "The DFT code and BoltzTraP2 26.3.1"}, "notes": ["A carrier's mass is the harmonic mean over directions.", "The distance to the next band is the least at one k-point, among the states within 0.1 eV of the edge.", "A density-of-states mass gives the effective density of states at 300 K, and can lie under the conductivity mass where a band isn't parabolic.", "Coordinates of k are in the reciprocal axes of the conventional cell.", "The remaining notes are on the crystal's structure and ground state.", "The gap of a halide in r²SCAN+rVV10 is typically 25 to 35% too narrow, by our tests."], "caution": "Some of these results are doubtful; see the notes after them.", "values": {"electron_mass_mₑ": 2.5, "electron_masses_by_direction_mₑ": {"at 9° from the normal to the ab plane": 1.5, "along b": 3.6, "at 9° from a": 4.2}, "electron_density_of_states_mass_mₑ": 2.2, "effective_density_of_conduction_states_at_300_K_per_cm3": 8.4e+19, "conduction_bottom_at": "Γ", "distance_to_the_next_conduction_band_eV": 0.04, "hole_mass_mₑ": 4.3, "hole_masses_by_direction_mₑ": {"along b": 1.9, "along a": 7.3, "normal to the ab plane": 21}, "hole_density_of_states_mass_mₑ": 10, "effective_density_of_valence_states_at_300_K_per_cm3": 8.4e+20, "valence_top_at": "near k = (0.3, 0.05, −0.72)", "distance_to_the_next_valence_band_eV": 0.0}, "structure": {"cell": {"a": 6.675, "b": 7.378, "c": 12.393, "beta": 120.77}, "sites": [["Rb", "4e", 0.2637, 0.0783, 0.7397], ["Ag", "2a", 0, 0, 0], ["H", "2d", 0.5, 0, 0.5], ["Cl", "4e", 0.1849, 0.5515, 0.7147], ["Cl", "4e", 0.3172, 0.6251, 0.0087], ["Cl", "4e", 0.3185, 0.1608, 0.0278]], "relaxed_in": "r²SCAN+rVV10", "starting_structure": "a calculated one from the Alexandria database"}, "ground_state": {"method": "r²SCAN+rVV10", "program": "dft", "energy_above_hull_meV_per_atom": 39, "magnetic_order": "none"}, "notes_on_the_results": {"notes": ["HSE06 puts the valence top at Γ, so the holes' masses may differ from these."], "on_the_method": {"known_error": "We have no test on bands as narrow as its holes', whose masses depend strongly on the functional, and whose real carriers often hop as small polarons."}}, "run_times": {"this_property": ["r²SCAN+rVV10 single point with band energies, 6 runs (20 atoms, 24 k-points): from 5 s (bands at 35 k-points) to 73 s (bands at 320 k-points) on 16 vCPUs, summing to 3.0 min.", "r²SCAN+rVV10 single point with band energies (20 atoms, 24 k-points, bands at 1 k-point): 21 s on 4 vCPUs (Intel Xeon).", "BoltzTraP2, band interpolation and Boltzmann transport (20 atoms, 12 bands, 565 irreducible k-points): 14 s on 4 vCPUs (Intel Xeon).", "Together these used 51 vCPU-minutes."]}}